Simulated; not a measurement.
{"fragment": "AlHCp", "formula": "AlC5H6", "abbreviations": {"Cp": "cyclopentadienyl, C5H5"}, "face": "RhAl(110)", "about": "Part of a network of reactions for the thermal atomic layer deposition of RhAl on itself. The slab was cut from the crystal at rev-vdW-DF2's lattice (a = 2.990 Å), and is 6.4 Å thick, with its lowest 50% of atoms held and Al and Rh outermost. In rev-vdW-DF2 it had the lowest surface energy of 8 endings of 5 low-index faces that aren't polar, each in its smallest cell, at chemical potentials midway between those of the film's equilibria with its two neighbouring solids. In rev-vdW-DF2's tests of this slab with Cl, CO and an adatom, a finer k-mesh than the energies' moved an energy of adsorption by up to 0.04 eV (2.3%), a wider cell (where the site was the same) by 0.009 eV (0.5%), and more held layers by 0.06 eV (3.7%), where the percentages are of those energies' mean size.", "method": "Plane-wave PAW DFT. rev-vdW-DF2 made the structures and vibrations, from starts that learned potentials proposed, and r²SCAN+rVV10, optB88-vdW and RPBE are single points on those structures. optB88-vdW is close kin to rev-vdW-DF2, so their agreement shows little, and RPBE has no dispersion, so it binds large fragments too weakly. A star marks what is adsorbed. Each fragment is alone in its cell on a clean face, where a film that grows is crowded and rough. Energies are electronic, with no zero-point energy unless they say so. The slab is Al32Rh32, with its lowest 32 atoms held, in a cell of 1.01 nm² by 25 Å, with a dipole correction. Its k-mesh is 2×2 shifted for structures and 3×3 for energies, which are extrapolated from a Gaussian smearing of 0.2 eV. Each energy had a search for lower electronic states. rev-vdW-DF2's also tested for a magnet, and the other methods have spin only where it found one. Free molecules and solids were relaxed in rev-vdW-DF2 too, in cells and meshes of their own, and each method has one cutoff for them and the slab. Atoms count as bonded within 1.22 times the sum of their covalent radii plus 0.1 Å, and hollows of different stacking aren't told apart. Wavenumbers are with the slab held still, so by the reduced mass the stretch of a bond to one of its atoms is too low, by up to about half where that atom is much the lighter.", "search": "The learned potential PET-MAD relaxed 112 starts, which were made by docking it at random sites. It then tried 96 changes to the lowest. Another learned potential relaxed 144 more starts. DFT relaxed 7 of the proposed structures. Its state came from none of those searches' starts, but from a second search or a saddle's descent.", "known_errors": ["Against 9 binding energies of H, O and small molecules on Ru, Rh and Ir, derived from measurements, the mean absolute error was 0.33 eV (29% of the mean size) in rev-vdW-DF2, 0.49 (43%) in r²SCAN+rVV10, 0.33 (29%) in optB88-vdW and 0.29 (25%) in RPBE. In rev-vdW-DF2, all of them were too strong. RPBE's error is mostly that of NH₃ and two alkanes, which it binds too weakly or not at all. In rev-vdW-DF2, 7 differences between them of over 0.2 eV (0.61 on average) were 25% off, and 100% had the right sign. So rev-vdW-DF2 missed our pass mark (0.2 eV and 25%, with differences under 50% off and 85% right in sign). Trends between faces are barely tested. No measured case had a halogen, a precursor or a large ligand, or was on Mo or a compound.", "In all 26 whole reactions that were checked against tabulated enthalpies (of metal halides, carbonyls and RuO₄), all four methods put the way from the gaseous precursor to the film too far uphill, by a mean 1.6 to 1.9 eV a molecule (47% to 57% of the mean size). Their spread doesn't show this error, and how it's shared among the steps is unknown.", "A random 75 early fragments were searched again, about three times as hard and from another seed. In rev-vdW-DF2 that found a state over 0.1 eV lower (3% of a mean formation energy) in 6 of them, by at most 0.8 eV. The larger ones among them had had about 50 to 65 starts on PET-MAD, where later ones have 112."], "first_starts_that_became_something_else_on_PET-MAD": {"Al(Cp)* + H*": 72}, "formation_energy_eV": {"reaction": "Al(solid) + 5 CH4(g) → AlH(Cp)* + 7 H2(g)", "rev-vdW-DF2": 3.75, "r²SCAN+rVV10": 4.21, "optB88-vdW": 3.82, "RPBE": 5.74, "range": "1.99 eV, 45% of their mean size (0.46 eV without RPBE)", "signs": "agree"}, "in_rev-vdW-DF2": {"bonded": "Al to 2 Al and 2 Rh; C to 1 Al; C to 1 Rh (×4)", "bonds_to_the_slab_Å": {"Al1–Rh(s)": [2.51, 2.51], "Al1–Al(s)": [2.59, 3.08], "C2–Al(s)": [2.26], "C4–Rh(s)": [2.27], "C6–Rh(s)": [2.27], "C8–Rh(s)": [2.27], "C10–Rh(s)": [2.27]}, "own_bonds_Å": {"Al1–C2": 2.28, "C2–C4": 1.51, "C4–C6": 1.43, "C6–C8": 1.48, "C2–C10": 1.51, "C8–C10": 1.43, "Al1–H12": 1.6}, "bader_charge_e": 0.21, "bader_charges_e": {"Al1": 1.89, "C2": -0.67, "C4": -0.12, "C6": -0.14, "C8": -0.14, "C10": -0.12}, "work_function_eV": {"clean": 5.05, "with_it": 4.43}, "d_band_centre_of_the_bonded_atoms_when_clean_eV": -1.61, "largest_move_of_a_slab_atom_Å": 0.15, "wavenumbers_cm-1": "130 137 142 202 205 242 304 324 341 410 510 565 610 751 752 797 799 854 902 910 947 950 974 1032 1039 1159 1222 1291 1321 1359 1833 2872 3074 3078 3087 3094", "poses_and_their_eV_above_it_on_the_structures_mesh": [["Al to 2 Al and 2 Rh; C to 1 Al; C to 1 Rh (×4)", 0.0], ["Al to 2 Al and 2 Rh; C to 1 Rh", 0.38], ["Al to 2 Al and 2 Rh; H to 1 Al", 0.39]], "structure_Å": "Al1 0.00 0.00 1.84; C2 1.84 -1.30 2.20; H3 1.47 -1.04 3.22; C4 3.27 -0.86 2.06; H5 3.61 0.08 2.49; C6 4.13 -2.01 2.02; H7 5.14 -2.03 2.43; C8 3.27 -3.22 2.02; H9 3.62 -4.17 2.42; C10 1.90 -2.80 2.06; H11 1.12 -3.43 2.49; H12 -0.43 0.30 3.35; Al(s) -2.00 1.42 -0.03; Al(s) 1.48 -1.05 -0.01; Rh(s) -1.12 -1.02 -0.16; Rh(s) 0.59 1.40 -0.16; Rh(s) 4.08 -1.09 -0.04; Rh(s) 2.38 -3.48 -0.05"}, "doubts": ["Some of these results are doubtful; see the notes after them."], "notes_on_the_results": {"doubts": ["It has a ring that lies on the slab, and holds its Al by only one carbon, so it's well on the way to splitting.", "In DFT 3 of its 7 starts didn't stay whole, and the lowest of those became Al(Cp)* + H*, so this minimum may be a high and short-lived one, whose energy is no guide to how strongly the face binds it."]}, "run_times": ["a search for a fragment's poses with the learned potential PET-MAD (76 atoms): 651 s on 16 vCPUs (Intel Xeon).", "relaxations with a learned potential, and not DFT (76 atoms): 20 s on one shared H100.", "rev-vdW-DF2 relaxation of a slab, 8 runs (64 to 76 atoms): 21 to 342 s each on 16 vCPUs (AMD EPYC, Intel Xeon).", "rev-vdW-DF2 single point on a slab, with a search for lower electronic states, 3 runs (64 to 76 atoms): 12 to 205 s each on 16 vCPUs (AMD EPYC).", "r²SCAN+rVV10 single point on a slab, with a search for lower electronic states, 2 runs (64 to 76 atoms): 72 to 322 s each on 16 vCPUs (AMD EPYC, Intel Xeon).", "optB88-vdW single point on a slab, with a search for lower electronic states, 2 runs (64 to 76 atoms): 21 to 34 s each on 16 vCPUs (AMD EPYC).", "RPBE single point on a slab, with a search for lower electronic states, 2 runs (64 to 76 atoms): 18 to 79 s each on 16 vCPUs (AMD EPYC, Intel Xeon).", "rev-vdW-DF2 force constants of an adsorbate by finite differences in the DFT code, 2 runs (76 atoms): 444 to 534 s each on 16 vCPUs (AMD EPYC, Intel Xeon)."]}